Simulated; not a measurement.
{"formula": "Sc2MgAu", "space_group": "P4/mmm", "property": "Bader charges", "method": {"name": "r²SCAN, with Bader's analysis of the density", "program": "our DFT code", "known_error": "In our tests on over 100 crystals, our DFT code's and VASP's mean charges of an element differed by 0.01 e in the median, and by about 0.3 e at most, in perchlorates, where our DFT code's match a calculation with all the electrons."}, "notes": ["A Bader charge is not an oxidation state: in a salt it's usually smaller, and in an alloy it also counts how the atoms share the space.", "Our own script averages the atoms' charges, and gives any maximum of the density on a bond between two like atoms of a non-metal or metalloid to those atoms.", "Electrons between the atoms, as in an electride, count as an atom's unless the density has a maximum there.", "The values leave out spin–orbit coupling."], "values": {"mean_charges_e": {"Sc": 1.37, "Mg": 1.1, "Au": -2.98}, "mean_basin_volumes_Å3": {"Sc": 13.3, "Mg": 9.3, "Au": 38.9}, "electrons_outside_the_atoms_per_formula_unit": 0.86}, "structure": {"cell": {"a": 4.765, "c": 3.584}, "sites": [["Sc", "2e", 0, 0.5, 0.5], ["Mg", "1a", 0, 0, 0], ["Au", "1c", 0.5, 0.5, 0]], "relaxed_in": "r²SCAN", "starting_structure": "a calculated one from the Alexandria database"}, "ground_state": {"method": "r²SCAN", "program": "our DFT code", "energy_above_hull_meV_per_atom": 66, "magnetic_order": "none"}, "notes_on_the_results": {"notes": ["The density has maxima away from the nuclei, whose 0.86 electrons per formula unit belong to no atom.", "The basins leave out 8% of the cell, where the density is under 0.001 electrons per bohr³ or belongs to no atom."]}, "run_times": {"this_property": ["Our DFT code, r²SCAN single point with Bader charges (4 atoms, 2,548 k-points): 25 s on 4 vCPUs (Intel Xeon)."]}}